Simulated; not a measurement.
{"formula": "TlCu4Se3", "space_group": "P4/mmm", "property": "surface energy and work function", "of": {"face": "(1 0 2)", "termination": "Cu, with Cu at 0.44 Å and Se at 0.69 Å beneath it as cut"}, "method": {"name": "r²SCAN on a slab", "program": "dft", "known_error": "In our r²SCAN tests, work functions were 0.2 eV too low on average and up to 0.7 (37 faces of 16 crystals), and five elements' mean surface energies within 21% of measurement; compounds' are untested."}, "notes": ["The surface stress is rough: in our test on one face of a metal, it went from 0.8 to 1.9 N/m with the mesh and the thickness.", "The slab is bare and stoichiometric. A learned potential (PET-OMat) chose its cut and starting positions, from which r²SCAN relaxed it, with its middle held. A reconstruction may have been missed, and no other thickness was tried.", "The values leave out spin–orbit coupling."], "caution": "Some of these results are doubtful; see the notes after them.", "values": {"surface_energy_J_per_m2": 0.25, "work_function_eV": 4.88, "tensile_surface_stress_averaged_over_directions_N_per_m": 0.0, "outer_atoms_move_out_from_slab_middle_A": {"Cu": -1.04}}, "structure": {"cell": {"a": 3.904, "c": 10.188}, "sites": [["Tl", "1a", 0, 0, 0], ["Cu", "4i", 0, 0.5, 0.3397], ["Se", "1b", 0, 0, 0.5], ["Se", "2h", 0.5, 0.5, 0.2002]], "relaxed_in": "r²SCAN", "starting_structure": "a calculated one from the Materials Project", "slab": {"atoms": 32, "thickness_A": 12.4, "surface_cell": {"a": 3.9, "b": 12.84, "gamma": 90.0}}}, "ground_state": {"method": "r²SCAN", "program": "dft", "energy_above_hull_meV_per_atom": 18, "magnetic_order": "none"}, "notes_on_the_results": {"notes": ["Relaxing moves Cu atoms by up to 1.1 Å, so the values are of a face that has rearranged, and may no longer end as it was cut.", "The atoms of so soft a crystal can stay where the learned potential left them, with forces under the limit, so the outer atoms' moves are unsure.", "The cut breaks 8.0 Cu–Cu (2.76 Å), 8.0 Cu–Se (2.41 to 2.55 Å) and 8.0 Tl–Se (3.43 Å) bonds per nm², for the two new faces together."]}, "run_times": {"this_property": ["The learned potential PET-OMat, first guess at the structure, which DFT may not use (8 atoms): 11 s on 4 vCPUs (AMD EPYC).", "The learned potential PET-OMat, screening and relaxations of candidate slabs, 3 runs (at most 112 atoms): from 66 s (1 face) to 7.2 min (13 faces) on 16 vCPUs (AMD EPYC), summing to 9.9 min.", "r²SCAN relaxation in a fixed cell, 3 runs (cell with vacuum): from 16 s (32 atoms, 49 k-points, 3 steps) to 51 s (24 atoms, 40 k-points, 5 steps) on 16 vCPUs (AMD EPYC), summing to 97 s.", "r²SCAN single point, 4 runs: from 13 s (16 atoms, 700 k-points) to 63 s (24 atoms, 84 k-points, cell with vacuum) on 16 vCPUs (AMD EPYC), summing to 3.1 min.", "r²SCAN single point, 2 runs (8 atoms): 40 s (1,428 k-points) and 62 s (1,470 k-points) on 4 vCPUs (AMD EPYC).", "Together these used 4.0 vCPU-hours.", "These runs were for 3 cuts of its faces together."]}}